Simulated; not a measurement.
{"formula": "Fr3Ni2O4", "space_group": "P2_1/m", "property": "Bader charges", "method": {"name": "r²SCAN+U (U = 2.4 eV on Ni), with Bader's analysis of the density", "program": "our DFT code", "known_error": "In our tests on over 100 crystals, our DFT code's and VASP's mean charges of an element differed by 0.01 e in the median, and by about 0.3 e at most, in perchlorates, where our DFT code's match a calculation with all the electrons."}, "notes": ["Sites are numbered by element in the order of the structure's list, and are given only where an element's atoms differ by 0.05 e or more.", "A Bader charge is not an oxidation state: in a salt it's usually smaller, and in an alloy it also counts how the atoms share the space.", "Our own script averages the atoms' charges, and gives any maximum of the density on a bond between two like atoms of a non-metal or metalloid to those atoms.", "The values leave out spin–orbit coupling.", "The remaining notes are on the crystal's structure and ground state.", "Nearly all the compounds of Fr from which the hull is built are copies of like elements' compounds, so a missing competing phase is likelier than usual.", "In our tests on oxides, the gap in r²SCAN with a U missed measured ones by 0.5 eV on average, and was about as often too wide as too narrow.", "r²SCAN+U can choose the wrong magnetic order, or give one to a crystal that really has none.", "With a U, an order of the d orbitals can distort a crystal far more than it really does."], "caution": "The crystal's structure or ground state is in some doubt; see the notes after the results.", "values": {"mean_charges_e": {"Fr": 0.83, "Ni": 1.07, "O": -1.15}, "charges_of_unlike_sites_e": {"Ni1": 1.19, "Ni2": 0.95}, "mean_basin_volumes_Å3": {"Fr": 35.3, "Ni": 12.4, "O": 14.4}}, "structure": {"cell": {"a": 6.138, "b": 11.054, "c": 6.181, "beta": 116.07}, "sites": [["Fr", "2e", 0.3048, 0.25, 0.6971], ["Fr", "4f", 0.3393, 0.5797, 0.659], ["Ni", "2a", 0, 0, 0], ["Ni", "2e", 0.9649, 0.25, 0.05], ["O", "4f", 0.1467, 0.1189, 0.2394], ["O", "4f", 0.2162, 0.6195, 0.144]], "relaxed_in": "r²SCAN+U (U = 2.4 eV on Ni)", "starting_structure": "a guess, made by putting other elements into another crystal's structure, with its cell estimated from like compounds, by learned potentials and a fit to DFT's volumes"}, "ground_state": {"method": "r²SCAN+U", "program": "our DFT code", "energy_above_hull_meV_per_atom": 13, "magnetic_order": "ferromagnetic", "kind_of_order_is_decided_in_this_method": false}, "notes_on_the_results": {"notes": ["The remaining notes are on the crystal's structure and ground state.", "The crystal's relaxation began in space group Cmcm with 18 atoms in the primitive cell, and didn't keep that symmetry.", "The magnetic order is undecided, since the lowest states are too close to rank with confidence.", "The gap depends on the order: in r²SCAN+U and on the same k-points, another state, with opposed spins and no net moment, has a gap that is 0.06 eV wider."]}, "run_times": {"this_property": ["Our DFT code, r²SCAN+U single point with Bader charges (18 atoms, 108 k-points, spin-polarised): 2.3 min on 16 vCPUs (Intel Xeon)."]}}